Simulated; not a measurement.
{"formula": "Y3ScAl8", "space_group": "R3m", "property": "optical response and colour of a metal", "method": {"name": "r²SCAN", "program": "dft", "known_error": "In our tests on 21 metals, its reflectance near 633 nm missed the measured one by 4 percentage points in the median, but by 19 to 28 in copper, TiN and AuAl₂, and in an earlier test by 38 in VN."}, "notes": ["The spectrum is that of independent particles, without local fields or spin–orbit coupling. The free electrons' damping isn't calculated, but taken as 0.1 eV. The transitions between bands are smeared by 0.1 eV, and their lifetimes, which would smooth peaks and dips, are left out.", "A reflectance is a flat surface's at normal incidence, and the colour is that of its mirror reflection in daylight. They and ε are means over polarisations. The film is free-standing and has that mean ε, and the sunlight is AM1.5G. The sphere is far smaller than the wavelength, and a value for a range is a mean over photon energy.", "The lowest plasmon is taken as the first energy at which ε₁ rises through zero with an ε₂ under 2, or under 5 if that zero is sharp. The strongest peak of energy loss can lie far higher. Over 8 eV ε₁ often grazes zero, so the plasmon can be many eV wide, and another zero could have counted. Its energy hasn't been tested against measurement."], "values": {"unscreened_plasma_energy_of_free_electrons_eV": 3.62, "least_unscreened_plasma_energy_over_polarisations_eV": 3.56, "polarisation_of_plasmon_and_onset": "none, as they are those of the mean ε", "lowest_plasmon_eV": 14.64, "interband_onset_eV": null, "reflectance_percent": {"450 nm": 55, "550 nm": 64, "633 nm": 62, "650 nm": 61}, "permittivity_at_633_nm": {"ε1": 2.6, "ε2": 37}, "interband_ε2": {"0.5 eV": 50, "0.75 eV": 29, "1 eV": 24, "1.25 eV": 27, "1.5 eV": 30, "2 eV": 37, "3 eV": 15, "5 eV": 7.7}, "colour_CIELAB": {"L*": 84, "a*": -2, "b*": 7, "C*": 7}, "sunlight_absorbed_by_an_opaque_piece_percent": 41, "daylight_through_a_10_nm_film_percent": 15, "width_of_hyperbolic_range_eV": 0.0, "absorption_of_a_small_sphere_in_water_um2_per_um3": {"400 to 700 nm": 13, "700 to 1350 nm": 3.9}, "mean_interband_ε2_from_800_to_2500_nm": 29}, "structure": {"cell": {"a": 5.503, "c": 26.989}, "sites": [["Y", "3a", 0, 0, 0], ["Y", "3a", 0, 0, 0.1257], ["Y", "3a", 0, 0, 0.5018], ["Sc", "3a", 0, 0, 0.6255], ["Al", "3a", 0, 0, 0.3129], ["Al", "3a", 0, 0, 0.8134], ["Al", "9b", 0.1672, 0.8328, 0.3955], ["Al", "9b", 0.1665, 0.8335, 0.8976]], "relaxed_in": "r²SCAN", "starting_structure": "a calculated one from the Alexandria database"}, "ground_state": {"method": "r²SCAN", "program": "dft", "energy_above_hull_meV_per_atom": 7, "magnetic_order": "none"}, "notes_on_the_results": {"notes": ["The mean ε₁ first rises through zero at 0.85 eV, but with an ε₂ of 27 that is too damped to count as a plasmon. The lowest zero that is sharp, or has little loss, is the plasmon at 14.64 eV.", "Up to 8 eV, the mean ε₂ of the transitions between bands has a local peak of 37 at 2.0 eV. It is already over 1 at 0.3 eV, the lowest energy that is looked at, so no onset is given. A clear window, in which it stays under 1 just above the plasmon, is looked for only where the plasmon lies under 5 eV.", "The absorption of a small sphere of it in water has no strong, clear peak between 0.5 and 5 eV, but rises to 59 μm² per μm³ by 5 eV. The sphere's plasmon needs ε₁ near −3.5 and a small ε₂."]}, "run_times": {"this_property": ["r²SCAN single point with independent-particle optics (12 atoms, 256 k-points, 125 bands, k·p interpolation between the k-points): 86 s on 4 vCPUs (AMD EPYC)."]}}